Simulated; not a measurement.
{"formula": "GdWN3", "space_group": "P2_1/m", "property": "band gap and magnetic moments under pressure", "method": {"name": "r²SCAN, from cells of slightly less and more volume with the shape and atoms relaxed, at 0 K", "program": "dft", "known_error": "In our tests of r²SCAN on nine mostly stiff crystals without moments, the gap's dE/d ln V was on average 1.0 eV from the measured one and its dE/dP 7 meV per GPa, though a soft crystal's error per GPa can be many times that, and those tests say nothing of a magnet's slopes."}, "notes": ["The slopes leave out spin–orbit coupling, which can change them.", "The remaining notes are on the crystal's structure and ground state.", "The gap in r²SCAN is typically 20 to 30% too narrow, by our tests.", "r²SCAN can choose the wrong magnetic order, or give one to a crystal that really has none."], "caution": "The crystal's structure or ground state is in some doubt; see the notes after the results.", "values": {"gap_slope_with_pressure_meV_per_GPa": 9.7, "gap_slope_with_log_volume_eV": -1.26, "least_direct_gap_slope_with_log_volume_eV": -2.27, "log_moment_slope_with_log_volume": 0.01, "hydrostatic_bulk_modulus_GPa": 131}, "structure": {"cell": {"a": 5.642, "b": 3.718, "c": 8.023, "beta": 109.98}, "sites": [["Gd", "2e", 0.2248, 0.25, 0.183], ["W", "2e", 0.1557, 0.25, 0.6725], ["N", "2e", 0.0703, 0.25, 0.8762], ["N", "2e", 0.4917, 0.25, 0.7332], ["N", "2e", 0.9849, 0.25, 0.3905]], "relaxed_in": "r²SCAN", "starting_structure": "a calculated one from the Open Quantum Materials Database"}, "ground_state": {"method": "r²SCAN", "program": "dft", "energy_above_hull_meV_per_atom": 8, "band_gap_eV": 2.04, "band_gap_with_spin_orbit_eV": 2.04, "magnetic_order": "antiferromagnetic"}, "notes_on_the_results": {"notes": ["With 2% less and more volume (steps of 0.02 in ln V), and the shape and atoms relaxed, in the same magnetic order, the pressure changes by +2.68 and −2.54 GPa, which is a bulk modulus of 131 GPa. Each 1% of volume changes a by 0.45%, b by 0.15% and c by 0.45%, and the angles too.", "The r²SCAN gap changes by +27 meV when squeezed and by −23 meV when stretched, so dE/d ln V is −1.26 eV and dE/dP is 9.7 meV per GPa.", "The least direct gap changes by +49 meV when squeezed and by −42 meV when stretched, so its dE/d ln V is −2.27 eV and its dE/dP is 17.4 meV per GPa.", "The integral of the spin density's size, which is 1.42 μB per atom, changes by −0.03% when squeezed and by +0.03% when stretched, so d ln m/d ln V is 0.01.", "The remaining notes are on the crystal's structure and ground state.", "The crystal lies 8 meV per atom above another structure of this formula, one built by analogy with a form of YWN₃, in space group C2/c."]}, "run_times": {"this_property": ["r²SCAN relaxation in a fixed cell, 11 runs (20 atoms, 150 k-points, spin-polarised): from 79 s (5 steps) to 2.8 min (6 steps) on 16 vCPUs (Intel Xeon), summing to 21 min.", "r²SCAN single point with band energies, 3 runs (20 atoms, 150 k-points, bands at 68 k-points, spin-polarised): 35 to 97 s each on 16 vCPUs (Intel Xeon), summing to 2.9 min.", "Together these used 6.3 vCPU-hours."]}}